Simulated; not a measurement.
{"step": "CCF* → CF* + C*", "face": "Ir(100)", "about": "Part of a network of reactions for the thermal atomic layer deposition of Ir on itself. The slab was cut from the crystal at rev-vdW-DF2's lattice (a = 3.859 Å), and is 7.7 Å thick, with its lowest 60% of atoms held. In rev-vdW-DF2 its surface energy is 22% above that of the lowest face that was tried, (111). In rev-vdW-DF2's tests of this slab with Cl, CO and an adatom, a finer k-mesh than the energies' moved an energy of adsorption by up to 0.009 eV (0.5%), a wider cell (where the site was the same) by 0.02 eV (0.9%), and more held layers by 0.06 eV (3.3%), where the percentages are of those energies' mean size. This face is as it was cut. A real clean Ir(100) takes on a denser, nearly hexagonal top layer, which many adsorbates undo, and which wasn't calculated.", "method": "Plane-wave PAW DFT in our DFT code. rev-vdW-DF2 made the structures and vibrations, from starts that learned potentials proposed, and r²SCAN+rVV10, optB88-vdW and RPBE are single points on those structures. optB88-vdW is close kin to rev-vdW-DF2, so their agreement shows little, and RPBE has no dispersion, so it binds large fragments too weakly. A star marks what is adsorbed. Each fragment is alone in its cell on a clean face, where a film that grows is crowded and rough. Energies are electronic, with no zero-point energy unless they say so. The slab is Ir80, with its lowest 48 atoms held, in a cell of 1.19 nm² by 22.5 Å, with a dipole correction. Its k-mesh is 2×2 shifted for structures and 3×3 shifted for energies, which are extrapolated from a Gaussian smearing of 0.2 eV. Each energy had a search for lower electronic states. rev-vdW-DF2's also tested for a magnet, and the other methods have spin only where it found one. Wavenumbers are with the slab held still, so by the reduced mass the stretch of a bond to one of its atoms is too low, by up to about half where that atom is much the lighter. Reactants and products are each at their lowest found, and apart, from runs that aren't among those timed here. Atoms count as bonded within 1.22 times the sum of their covalent radii plus 0.1 Å, and hollows of different stacking aren't told apart.", "search": "The learned potential PET-MAD began 18 scans and 40 guesses with the bonds half made, and refined the lowest, which it also tried at 24 other places. Another learned potential climbed from 32 copies of the lowest tops. DFT tried 3 of the lowest paths, and a lower one may exist. Moves between sites and conformers are taken to be faster than the step. One calculator jumped between all these structures, which is the likely cause of any warning on its trajectory's energy.", "known_errors": ["Against 15 barriers of small molecules on Ru, Rh, Ir and NiAl, derived from measurements (three are those of functionals that match molecular beams, one of them RPBE), the mean absolute error was 0.41 eV (46% of the mean size) in rev-vdW-DF2, 0.50 (55%) in r²SCAN+rVV10, 0.35 (39%) in optB88-vdW and 0.16 (18%) in RPBE. On average rev-vdW-DF2 put the 7 from the gas 0.56 eV (77%) too low, the 5 splittings on the surface 0.29 eV (31%) too low and the 3 recombinations 0.28 eV (22%) too high. In rev-vdW-DF2, 29 differences between them of over 0.2 eV (0.87 on average) were 58% off, and 86% had the right sign. So rev-vdW-DF2 missed our pass mark (0.2 eV and 25%, with differences under 50% off and 85% right in sign). RPBE met it. Trends between faces are barely tested. No measured case had a halogen, a precursor or a large ligand, or was on Mo or a silicide.", "A random 162 steps were searched again on PET-MAD alone, about three times as hard and from another seed. In rev-vdW-DF2 its top was over 0.1 eV lower (about 14% of a typical barrier) in 24, and that much higher in 11. Only 10 of the lower ones were converged saddles that lead to the products, and those were at most 0.5 eV lower.", "As a test of the program alone, VASP made r²SCAN+rVV10 single points on the same structures for 1099 steps of smaller fragments without spin. Its barriers differed from our DFT code's by a mean 0.004 eV (0.6% of their mean size), and by at most 0.03."], "outcome": "The top is a saddle that was converged on DFT's forces, with a negative curvature along its mode. DFT relaxations from its two sides gave the structures before and after it. Those could stop at 0.05 eV/Å, so either may be a shelf and no true minimum.", "top_above_the_reactants_eV": {"rev-vdW-DF2": 0.99, "r²SCAN+rVV10": 0.96, "optB88-vdW": 1.05, "RPBE": 0.99, "range": "0.09 eV, 9% of their mean size (0.09 eV without RPBE)"}, "reaction_energy_eV": {"rev-vdW-DF2": -0.8, "r²SCAN+rVV10": -0.94, "optB88-vdW": -0.71, "RPBE": -0.77, "range": "0.23 eV, 29% of their mean size (0.23 eV without RPBE)", "signs": "agree"}, "rates": {"about": "By transition-state theory, at kT/h over the highest in free energy of the top and the two sides, with no tunnelling, diffusion or count of equivalent paths. Where two fragments meet, a constant is per site, and is to be multiplied by both coverages. The adsorbate's atoms vibrate harmonically on a rigid slab, with imaginary modes and those under 50 cm⁻¹ raised to that, which understates the entropy of what is loosely bound.", "°C": [200, 300, 400], "forward": {"rev-vdW-DF2_zero_point_change_to_the_top_eV": -0.06, "rev-vdW-DF2_prefactor_over_the_top_at_300_°C_per_s": "8.7e+12", "log10_rate_constant_per_s": {"rev-vdW-DF2": [2.9, 4.7, 6.0], "r²SCAN+rVV10": [3.2, 5.0, 6.2], "optB88-vdW": [2.3, 4.2, 5.5], "RPBE": [2.9, 4.7, 6.0], "range": [0.9, 0.8, 0.7], "range_without_RPBE": [0.9, 0.8, 0.7]}}, "backward": {"rev-vdW-DF2_zero_point_change_to_the_top_eV": -0.01, "rev-vdW-DF2_prefactor_over_the_top_at_300_°C_per_s": "8.0e+12", "log10_rate_constant_per_s": {"rev-vdW-DF2": [-6.2, -2.8, -0.5], "r²SCAN+rVV10": [-7.3, -3.7, -1.2], "optB88-vdW": [-5.7, -2.5, -0.2], "RPBE": [-5.8, -2.5, -0.2], "range": [1.6, 1.2, 1.0], "range_without_RPBE": [1.6, 1.2, 1.0]}}}, "in_rev-vdW-DF2": {"apart": {"CCF*": "C to 2 Ir (×2)", "C*": "C to 4 Ir", "CF*": "C to 4 Ir"}, "along_the_path": {"before": {"eV_against_the_top_on_the_structures_mesh": -1.0, "parting_C1–C2_Å": 1.44, "bonded": "C to 2 Ir (×2)"}, "top": {"eV_against_the_top_on_the_structures_mesh": 0.0, "parting_C1–C2_Å": 1.92, "bonded": "C to 4 Ir; C to 2 Ir"}, "after": {"eV_against_the_top_on_the_structures_mesh": -1.47, "parting_C1–C2_Å": 2.99, "bonded": "C to 4 Ir (×2)"}}, "at_the_top": {"bonds_to_the_slab_Å": {"C1–Ir(s)": [2.0, 2.0, 2.19, 2.19], "C2–Ir(s)": [1.96, 1.96]}, "own_bonds_Å": {"C1–C2": 1.92, "C2–F3": 1.31}, "bader_charge_e": -0.67, "bader_charges_e": {"C1": -0.5, "C2": 0.45, "F3": -0.62}, "work_function_eV": {"clean": 5.81, "with_it": 5.75}, "d_band_centre_of_the_bonded_atoms_when_clean_eV": -2.02, "largest_move_of_a_slab_atom_Å": 0.2, "wavenumbers_cm-1": "370i 133 190 259 395 434 451 617 1215", "structure_Å": "C1 0.00 0.00 0.79; C2 -1.79 0.00 1.49; F3 -2.03 0.00 2.77; Ir(s) -1.54 -1.43 0.18; Ir(s) -1.54 1.43 0.18; Ir(s) 1.25 -1.39 0.09; Ir(s) 1.25 1.39 0.09"}}, "run_times": ["a search for a fragment's poses with the learned potential PET-MAD (83 atoms): 323 s on 16 vCPUs (AMD EPYC).", "a search for a step's saddles with the learned potential PET-MAD (83 atoms): 936 s on 16 vCPUs (AMD EPYC).", "rev-vdW-DF2 search for a saddle and its ends in our DFT code, with the learned potential PET-MAD choosing the steps, 2 runs (83 atoms): 636 to 680 s each on 16 vCPUs (AMD EPYC).", "rev-vdW-DF2 relaxation of a slab in our DFT code (80 atoms): 58 s on 16 vCPUs (Intel Xeon).", "rev-vdW-DF2 single point on a slab in our DFT code, with a search for lower electronic states, 3 runs (80 to 83 atoms): 42 to 414 s each on 16 vCPUs (AMD EPYC).", "r²SCAN+rVV10 single point on a slab in our DFT code, with a search for lower electronic states, 2 runs (80 to 83 atoms): 184 to 209 s each on 16 vCPUs (AMD EPYC, Intel Xeon).", "optB88-vdW single point on a slab in our DFT code, with a search for lower electronic states, 2 runs (80 to 83 atoms): 66 to 99 s each on 16 vCPUs (AMD EPYC, Intel Xeon).", "RPBE single point on a slab in our DFT code, with a search for lower electronic states, 2 runs (80 to 83 atoms): 84 to 125 s each on 16 vCPUs (Intel Xeon).", "searches for saddles and their ends with a learned potential, and not DFT (83 atoms): 28 s on one shared H100.", "rev-vdW-DF2 force constants of an adsorbate by finite differences in our DFT code (83 atoms): 573 s on 16 vCPUs (Intel Xeon)."]}